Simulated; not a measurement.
{"formula": "PbSnTe2", "space_group": "P4/mmm", "property": "surface energy and band edges", "of": {"face": "(1 0 0)", "termination": "half a plane of SnTe, with PbTe at 2.27 Å beneath it as cut"}, "method": {"name": "r²SCAN+rVV10 on a slab, with HSE06 for the band edges that are marked so", "program": "dft", "known_error": "In our tests on ten faces, ionisation energies were on average 0.4 eV off in HSE06 and 0.8 in r²SCAN, and up to 1.1 and 1.7 too low (MgO), and seven faces' affinities 0.3 and 0.4 eV off on average, and up to 0.9 and 1.2; the surface energy is untested."}, "notes": ["The cut leaves half of one plane on each side, and a face that ends in a whole plane can have very different values.", "The cut breaks 6.9 Pb–Te (3.21 Å) and 6.9 Sn–Te (3.21 Å) bonds per nm², for the two new faces together.", "The slab is bare and stoichiometric. A learned potential (PET-OMat) chose its cut and starting positions, from which r²SCAN+rVV10 relaxed it, with its middle held. A reconstruction may have been missed.", "The remaining notes are on the crystal's structure and ground state.", "Without spin–orbit coupling, the gap in r²SCAN+rVV10 of a compound of Pb, Bi or Po can be far wider than the real one, as it is in PbTe and Bi₂Te₃.", "With spin–orbit coupling a gap in r²SCAN+rVV10 is usually too narrow, so it needn't be nearer the real one than the gap without."], "caution": "Some of these results are doubtful; see the notes after them.", "values": {"surface_energy_J_per_m2": 0.42, "ionisation_energy_eV": 4.15, "electron_affinity_eV": 4.02, "ionisation_energy_hse06_eV": 4.23, "electron_affinity_hse06_eV": 3.94, "gap_at_face_eV": 0.13, "tensile_surface_stress_averaged_over_directions_N_per_m": 0.0, "outer_atoms_move_out_from_slab_middle_A": {"Sn": -0.38, "Te": 0.03}}, "structure": {"cell": {"a": 4.537, "c": 6.414}, "sites": [["Pb", "1a", 0, 0, 0], ["Sn", "1d", 0.5, 0.5, 0.5], ["Te", "1b", 0, 0, 0.5], ["Te", "1c", 0.5, 0.5, 0]], "relaxed_in": "r²SCAN+rVV10", "starting_structure": "an ordered model of a disordered alloy, made by putting other elements into a structure from the Materials Project or the Crystallography Open Database and relaxing it with the learned potential PET-OMat", "slab": {"atoms": 40, "thickness_A": 22.7, "surface_cell": {"a": 6.41, "b": 9.07, "gamma": 90.0}}}, "ground_state": {"method": "r²SCAN+rVV10", "program": "dft", "energy_above_hull_meV_per_atom": 8, "magnetic_order": "none"}, "notes_on_the_results": {"notes": ["The values leave out spin–orbit coupling, which takes the crystal's gap from 0.13 to 0.00 eV, and can move both band edges. If it inverts the bands, the real face may have states that cross the gap.", "Another cut of this face gives 0.41 J/m²."]}, "run_times": {"this_property": ["The learned potential PET-OMat, first guess at the structure, which DFT may not use (4 atoms): 9 s on 4 vCPUs (AMD EPYC).", "The learned potential PET-OMat, screening and relaxations of candidate slabs, 3 runs (at most 128 atoms): from 25 s (1 face) to 1.8 min (12 faces) on 16 vCPUs, summing to 2.8 min.", "r²SCAN+rVV10 single point, 12 runs: from 7 s (4 atoms, 294 k-points) to 1.8 min (16 atoms, 28 k-points, cell with vacuum) on 4 vCPUs, summing to 4.6 min.", "r²SCAN+rVV10 single point, 6 runs (cell with vacuum): from 10 s (20 atoms, 25 k-points) to 36 s (40 atoms, 20 k-points) on 16 vCPUs (AMD EPYC), summing to 2.1 min.", "r²SCAN+rVV10 relaxation in a fixed cell (8 atoms, 25 k-points, cell with vacuum, 4 steps): 15 s on 4 vCPUs (AMD EPYC).", "r²SCAN+rVV10 relaxation in a fixed cell, 8 runs (cell with vacuum): from 11 s (12 atoms, 25 k-points, 5 steps) to 41 s (40 atoms, 12 k-points, 5 steps) on 16 vCPUs (AMD EPYC), summing to 3.6 min.", "r²SCAN+rVV10 single point with band energies, 4 runs (cell with vacuum): from 6 s (12 atoms, 49 k-points, bands at 17 k-points) to 80 s (40 atoms, 20 k-points, bands at 14 k-points) on 16 vCPUs, summing to 3.4 min.", "r²SCAN+rVV10 single point with band energies, 2 runs (4 atoms, bands at 1 k-point): 6 s (108 k-points) and 9 s (245 k-points) on 4 vCPUs.", "HSE06 single point with band energies, 4 runs (4 atoms, 108 k-points): from 12 s (bands at 1 k-point) to 16 s (bands at 4 k-points) on 16 vCPUs (AMD EPYC), summing to 52 s.", "HSE06 single point, 4 runs (cell with vacuum): from 36 s (8 atoms, 16 k-points) to 6.0 min (24 atoms, 6 k-points) on 16 vCPUs (AMD EPYC), summing to 15 min.", "Together these used 7.6 vCPU-hours.", "These runs were for 5 cuts of its faces together."]}}